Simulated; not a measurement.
{"step": "Rh(CH2CHCH2)3* + O* → Rh(CH2CHCH2)2(CH2CHCH)* + OH*", "face": "Rh(211)", "about": "Part of a network of reactions for the thermal atomic layer deposition of Rh on itself. The slab was cut from the crystal at rev-vdW-DF2's lattice (a = 3.811 Å), and is 8.4 Å thick, with its lowest 50% of atoms held. It has (111) terraces three atoms wide, between (100) steps. In rev-vdW-DF2's tests of this slab with Cl, CO and an adatom, a finer k-mesh than the energies' moved an energy of adsorption by up to 0.02 eV (1.3%), a wider cell (where the site was the same) by 0.006 eV (0.4%), and more held layers by 0.03 eV (1.7%), where the percentages are of those energies' mean size. The clean slab has no moment in rev-vdW-DF2, but r²SCAN+rVV10 has a magnetic state that is 2 meV an atom lower, which isn't used.", "method": "Plane-wave PAW DFT in our DFT code. rev-vdW-DF2 made the structures and vibrations, from starts that learned potentials proposed, and r²SCAN+rVV10, optB88-vdW and RPBE are single points on those structures. optB88-vdW is close kin to rev-vdW-DF2, so their agreement shows little, and RPBE has no dispersion, so it binds large fragments too weakly. A star marks what is adsorbed. Each fragment is alone in its cell on a clean face, where a film that grows is crowded and rough. Energies are electronic, with no zero-point energy unless they say so. The slab is Rh120, with its lowest 60 atoms held, in a cell of 1.78 nm² by 25 Å, with a dipole correction. Its k-mesh is 2×2 shifted for structures and 2×2 shifted for energies, which are extrapolated from a Gaussian smearing of 0.2 eV. Each energy had a search for lower electronic states. rev-vdW-DF2's also tested for a magnet, and the other methods have spin only where it found one. Wavenumbers are with the slab held still, so by the reduced mass the stretch of a bond to one of its atoms is too low, by up to about half where that atom is much the lighter. Reactants and products are each at their lowest found, and apart, from runs that aren't among those timed here. For a metal complex that any cycle doses, a whole silane, H2, O2, O3 and N2O, that is only among the forms in which it lands from the gas. Atoms count as bonded within 1.22 times the sum of their covalent radii plus 0.1 Å, and hollows of different stacking aren't told apart.", "search": "The learned potential PET-MAD began 18 scans and 40 guesses with the bonds half made, and refined the lowest, which it also tried at 24 other places. Another learned potential climbed from 32 copies of the lowest tops. DFT tried 2 of the lowest paths, and a lower one may exist. Moves between sites and conformers are taken to be faster than the step. One calculator jumped between all these structures, which is the likely cause of any warning on its trajectory's energy.", "known_errors": ["Against 15 barriers of small molecules on Ru, Rh, Ir and NiAl, derived from measurements (three are those of functionals that match molecular beams, one of them RPBE), the mean absolute error was 0.41 eV (46% of the mean size) in rev-vdW-DF2, 0.50 (55%) in r²SCAN+rVV10, 0.35 (39%) in optB88-vdW and 0.16 (18%) in RPBE. On average rev-vdW-DF2 put the 7 from the gas 0.56 eV (77%) too low, the 5 splittings on the surface 0.29 eV (31%) too low and the 3 recombinations 0.28 eV (22%) too high. In rev-vdW-DF2, 29 differences between them of over 0.2 eV (0.87 on average) were 58% off, and 86% had the right sign. So rev-vdW-DF2 missed our pass mark (0.2 eV and 25%, with differences under 50% off and 85% right in sign). RPBE met it. Trends between faces are barely tested. No measured case had a halogen, a precursor or a large ligand, or was on Mo or a silicide.", "In all 26 whole reactions that were checked against tabulated enthalpies (of metal halides, carbonyls and RuO₄), all four methods put the way from the gaseous precursor to the film too far uphill, by a mean 1.6 to 1.9 eV a molecule (47% to 57% of the mean size). Their spread doesn't show this error, and how it's shared among the steps is unknown.", "A random 162 steps were searched again on PET-MAD alone, about three times as hard and from another seed. In rev-vdW-DF2 its top was over 0.1 eV lower (about 14% of a typical barrier) in 24, and that much higher in 11. Only 10 of the lower ones were converged saddles that lead to the products, and those were at most 0.5 eV lower.", "As a test of the program alone, VASP made r²SCAN+rVV10 single points on the same structures for 1099 steps of smaller fragments without spin. Its barriers differed from our DFT code's by a mean 0.004 eV (0.6% of their mean size), and by at most 0.03."], "outcome": "The top is a saddle that was converged on DFT's forces, with a negative curvature along its mode. DFT relaxations from its two sides gave the structures before and after it. Those could stop at 0.05 eV/Å, so either may be a shelf and no true minimum.", "top_above_the_reactants_eV": {"rev-vdW-DF2": 1.25, "r²SCAN+rVV10": 1.35, "optB88-vdW": 1.26, "RPBE": 1.44, "range": "0.19 eV, 14% of their mean size (0.10 eV without RPBE)"}, "reaction_energy_eV": {"rev-vdW-DF2": -0.68, "r²SCAN+rVV10": -0.78, "optB88-vdW": -0.59, "RPBE": -0.5, "range": "0.28 eV, 44% of their mean size (0.19 eV without RPBE)", "signs": "agree"}, "rates": {"about": "By transition-state theory, at kT/h over the highest in free energy of the top and the two sides, with no tunnelling, diffusion or count of equivalent paths. Where two fragments meet, a constant is per site, and is to be multiplied by both coverages. The adsorbate's atoms vibrate harmonically on a rigid slab, with imaginary modes and those under 50 cm⁻¹ raised to that, which understates the entropy of what is loosely bound.", "°C": [200, 300, 400], "forward": {"rev-vdW-DF2_zero_point_change_to_the_top_eV": -0.05, "rev-vdW-DF2_prefactor_over_the_top_at_300_°C_per_s": "1.8e+12", "log10_rate_constant_per_s": {"rev-vdW-DF2": [-0.6, 1.7, 3.3], "r²SCAN+rVV10": [-1.6, 0.8, 2.6], "optB88-vdW": [-0.6, 1.7, 3.3], "RPBE": [-2.5, 0.1, 1.9], "range": [1.9, 1.6, 1.4], "range_without_RPBE": [1.0, 0.9, 0.7]}}, "backward": {"rev-vdW-DF2_zero_point_change_to_the_top_eV": -0.03, "rev-vdW-DF2_prefactor_over_the_top_at_300_°C_per_s": "3.2e+12", "log10_rate_constant_per_s": {"rev-vdW-DF2": [-7.8, -4.2, -1.8], "r²SCAN+rVV10": [-9.8, -5.9, -3.2], "optB88-vdW": [-6.8, -3.4, -1.0], "RPBE": [-7.8, -4.3, -1.8], "range": [3.0, 2.5, 2.2], "range_without_RPBE": [3.0, 2.5, 2.2]}}}, "in_rev-vdW-DF2": {"apart": {"Rh(CH2CHCH2)3*": "Rh to 5 Rh; C to 1 Rh (×3); C to 2 Rh (×3); H to 1 Rh (×2)", "O*": "O to 2 Rh", "Rh(CH2CHCH2)2(CH2CHCH)*": "Rh to 5 Rh; C to 2 Rh (×3); H to 1 Rh (×2); C to 1 Rh (×3)", "OH*": "O to 2 Rh"}, "along_the_path": {"before": {"eV_against_the_top_on_the_structures_mesh": -0.43, "parting_C7–H8_Å": 1.1, "forming_H8–O26_Å": 2.29, "bonded": "Rh to 5 Rh; C to 1 Rh (×3); C to 2 Rh; O to 2 Rh"}, "top": {"eV_against_the_top_on_the_structures_mesh": 0.0, "parting_C7–H8_Å": 1.25, "forming_H8–O26_Å": 1.39, "bonded": "Rh to 5 Rh; C to 1 Rh (×4); C to 2 Rh; O to 2 Rh"}, "after": {"eV_against_the_top_on_the_structures_mesh": -1.09, "parting_C7–H8_Å": 2.47, "forming_H8–O26_Å": 0.98, "bonded": "Rh to 5 Rh; C to 1 Rh (×4); C to 2 Rh; O to 2 Rh"}}, "at_the_top": {"bonds_to_the_slab_Å": {"Rh1–Rh(s)": [2.63, 2.67, 2.84, 2.89, 2.98], "C7–Rh(s)": [2.19], "C10–Rh(s)": [2.07], "C13–Rh(s)": [2.36, 2.42], "C21–Rh(s)": [2.16], "C23–Rh(s)": [2.21], "O26–Rh(s)": [1.95, 1.98]}, "own_bonds_Å": {"Rh1–C2": 2.22, "Rh1–C5": 2.14, "C2–C5": 1.41, "Rh1–C7": 2.28, "C5–C7": 1.44, "C7–H8": 1.25, "C10–C13": 1.45, "Rh1–C15": 2.21, "C13–C15": 1.48, "Rh1–C18": 2.17, "C18–C21": 1.46, "C21–C23": 1.42}, "bader_charge_e": -0.78, "bader_charges_e": {"Rh1": 0.35, "C2": -0.1, "C5": -0.06, "C7": -0.32, "C10": -0.11, "C13": -0.12, "C15": -0.1, "C18": -0.07, "C21": -0.07, "C23": -0.12, "O26": -0.81}, "work_function_eV": {"clean": 5.14, "with_it": 4.49}, "d_band_centre_of_the_bonded_atoms_when_clean_eV": -1.7, "largest_move_of_a_slab_atom_Å": 0.2, "wavenumbers_cm-1": "980i 66 81 90 109 118 132 145 168 177 199 219 257 262 296 315 327 342 344 374 429 441 448 482 505 527 541 598 653 659 678 725 752 822 833 859 868 902 909 912 923 934 939 982 1007 1013 1019 1040 1050 1143 1169 1173 1181 1193 1209 1325 1334 1348 1362 1389 1412 1420 1437 1441 2869 2918 2968 2977 2980 2984 2989 3004 3007 3018 3046 3055 3065 3092", "structure_Å": "Rh1 0.00 0.00 1.16; C2 0.66 1.90 2.10; H3 1.05 2.51 1.27; H4 -0.03 2.42 2.77; C5 1.40 0.79 2.56; H6 1.30 0.43 3.59; C7 2.23 0.07 1.63; H8 3.33 0.67 1.54; H9 2.56 -0.91 1.99; C10 -0.52 -4.45 2.03; H11 -1.19 -5.11 2.58; H12 0.55 -4.70 2.11; C13 -0.88 -3.05 1.95; H14 -1.85 -2.81 2.41; C15 0.19 -2.02 2.02; H16 0.30 -1.67 3.06; H17 1.13 -2.42 1.63; C18 -1.52 0.14 2.70; H19 -1.97 -0.84 2.85; H20 -0.94 0.45 3.59; C21 -2.49 1.13 2.25; H22 -2.32 2.18 2.51; C23 -3.77 0.76 1.75; H24 -4.57 1.50 1.74; H25 -4.11 -0.27 1.87; O26 4.69 0.94 1.46; Rh(s) 0.03 1.36 -1.34; Rh(s) 0.58 -1.29 -1.36; Rh(s) 2.42 0.43 -0.53; Rh(s) -1.62 -1.76 0.05; Rh(s) -2.28 0.92 0.11; Rh(s) -1.11 -4.41 0.04; Rh(s) 4.38 2.27 0.06; Rh(s) 4.96 -0.42 0.06"}}, "notes": ["Whatever has over nine atoms other than H is in a wider cell than the rest. Each energy is taken against its own cell's clean slab."], "run_times": ["a search for a fragment's poses with the learned potential PET-MAD (145 atoms): 4,305 s on 16 vCPUs (Intel Xeon).", "a search for a step's saddles with the learned potential PET-MAD (146 atoms): 3,940 s on 16 vCPUs (AMD EPYC).", "rev-vdW-DF2 search for a saddle and its ends in our DFT code, with the learned potential PET-MAD choosing the steps (146 atoms): 2,705 s on 16 vCPUs (AMD EPYC).", "rev-vdW-DF2 relaxation of a slab in our DFT code (120 atoms): 124 s on 16 vCPUs (AMD EPYC).", "rev-vdW-DF2 single point on a slab in our DFT code, with a search for lower electronic states, 3 runs (120 to 146 atoms): 351 to 678 s each on 16 vCPUs (Intel Xeon).", "r²SCAN+rVV10 single point on a slab in our DFT code, with a search for lower electronic states, 2 runs (120 to 146 atoms): 295 to 318 s each on 16 vCPUs (AMD EPYC, Intel Xeon).", "optB88-vdW single point on a slab in our DFT code, with a search for lower electronic states, 2 runs (120 to 146 atoms): 85 to 138 s each on 16 vCPUs (AMD EPYC).", "RPBE single point on a slab in our DFT code, with a search for lower electronic states, 2 runs (120 to 146 atoms): 145 to 174 s each on 16 vCPUs (Intel Xeon).", "searches for saddles and their ends with a learned potential, and not DFT (146 atoms): 32 s on one shared H100.", "rev-vdW-DF2 force constants of an adsorbate by finite differences in our DFT code, 5 runs (146 atoms): 1,465 to 5,837 s each on 16 vCPUs (AMD EPYC, Intel Xeon)."]}